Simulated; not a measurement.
{"formula": "Na3BiO3", "space_group": "I-43m", "property": "piezoelectric response", "method": {"name": "r²SCAN, from the Berry phases and stresses of strained cells, the Born charges and the vibrations at Γ, at 0 K", "program": "dft", "known_error": "In our tests of r²SCAN on three crystals like wurtzite, d₃₃ was 2 to 20% from the measured one, and a soft crystal's coefficients, or those whose electrons' and atoms' parts largely cancel, can be much further off."}, "notes": ["The coefficients are the independent ones of one domain, in Voigt's notation, with x along a and y in the plane of a and b. e is for a held strain, and d for a free crystal. Both change sign in the inverted crystal.", "The values leave out spin–orbit coupling.", "The remaining notes are on the crystal's structure and ground state.", "With spin–orbit coupling a gap in r²SCAN is usually too narrow, so it needn't be nearer the real one than the gap without."], "caution": "Some of these results are doubtful; see the notes after them.", "values": {"largest_longitudinal_e_C_per_m2": 0.02, "largest_longitudinal_d_pC_per_N": 0.3, "largest_shear_d_pC_per_N": 0.6, "size_of_hydrostatic_d_pC_per_N": 0.0, "largest_longitudinal_g_mV_m_per_N": 5.4, "largest_thickness_coupling_k2_percent": 0.0, "largest_shear_thickness_coupling_k2_percent": 0.0, "largest_clamped_film_e31f_C_per_m2": 0.02, "largest_harvesting_figure_GPa": 0.01, "e_C_per_m2": {"e14": -0.02}, "d_pC_per_N": {"d14": -0.6}, "elastic_constants_GPa": {"C11": 81.9, "C12": 26.6, "C44": 29.8}}, "structure": {"cell": {"a": 9.606}, "sites": [["Na", "24g", 0.1229, 0.1229, 0.4021], ["Bi", "8c", 0.3575, 0.3575, 0.3575], ["O", "24g", 0.1289, 0.1289, 0.6436]], "relaxed_in": "r²SCAN", "starting_structure": "a calculated one from the Materials Project"}, "ground_state": {"method": "r²SCAN", "program": "dft", "energy_above_hull_meV_per_atom": 0, "magnetic_order": "none"}, "notes_on_the_results": {"notes": ["The longitudinal e is largest in size along [111], at −0.02 C/m². Of that, −0.01 comes from the electrons with the atoms held, and −0.01 from the atoms' shifts.", "A plate's most nearly longitudinal thickness vibration has a coupling k² of under 0.1%, however the plate is cut. A shear thickness vibration's k² is under 0.1% in any cut.", "In a film that its substrate holds in the plane, the transverse coefficient e₃₁,f, which is the charge on its faces for a stretch in the plane, is up to 0.02 C/m² in size, with the film's normal along (x, y, z) = (0.39, 0.39, 0.84). The harvesting figure e₃₁,f²/ε is under 0.1 GPa.", "In size, the largest longitudinal d is 0.3 pC/N, along [111]. The largest voltage coefficient g of a plate with electrodes on its faces, which is d over the free crystal's permittivity, both along its normal, is 5.4 mV m/N, along [111]. The largest shear coefficient of any cut is 0.6 pC/N in size, with the field along [001], and the shear in the plane normal to the field. The crystal isn't polar, so an equal pressure on all sides gives no polarisation.", "No total e here reaches 0.1 C/m², and two programs' values can differ by 0.02 C/m², so e and the figures that follow from it are rough.", "The remaining notes are on the crystal's structure and ground state.", "Learned potentials relaxed some other structures of this formula and put them higher, and DFT didn't calculate them, so one may still be lower.", "Without spin–orbit coupling, a wide gap in r²SCAN of an oxide of Bi is typically within about 10% of the measured edge of absorption."]}, "run_times": {"this_property": ["r²SCAN DFPT Γ-point phonons, permittivity and Born charges with their ground state (28 atoms, 3×3×3 k-mesh, further k-points of its own for the field's response): 87 s on 16 vCPUs (Intel Xeon).", "r²SCAN single point with Berry-phase polarisation, 3 runs (28 atoms, 3×3×3 k-mesh): 14 to 22 s each on 4 vCPUs (Intel Xeon), summing to 57 s.", "Together these used 27 vCPU-minutes."]}}